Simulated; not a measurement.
{"formula": "Zr2Rh2Al", "space_group": "Immm", "property": "optical response and colour of a metal", "method": {"name": "r²SCAN", "program": "dft", "known_error": "In our tests on 21 metals, its reflectance near 633 nm missed the measured one by 4 percentage points in the median, but by 19 to 28 in copper, TiN and AuAl₂, and in an earlier test by 38 in VN."}, "notes": ["The spectrum is that of independent particles, without local fields or spin–orbit coupling. The free electrons' damping isn't calculated, but taken as 0.1 eV. The transitions between bands are smeared by 0.1 eV, and their lifetimes, which would smooth peaks and dips, are left out.", "A reflectance is a flat surface's at normal incidence, and the colour is that of its mirror reflection in daylight. They and ε are means over polarisations. The film is free-standing and has that mean ε, and the sunlight is AM1.5G. The sphere is far smaller than the wavelength, and a value for a range is a mean over photon energy. The dip is the lowest clear local minimum from 390 to 750 nm, and its place is only rough.", "The lowest plasmon is taken as the first energy at which ε₁ rises through zero with an ε₂ under 2, or under 5 if that zero is sharp. The strongest peak of energy loss can lie far higher. Over 8 eV ε₁ often grazes zero, so the plasmon can be many eV wide, and another zero could have counted. Its energy hasn't been tested against measurement."], "values": {"unscreened_plasma_energy_of_free_electrons_eV": 4.34, "least_unscreened_plasma_energy_over_polarisations_eV": 3.15, "polarisation_of_plasmon_and_onset": "along a", "lowest_plasmon_eV": 13.98, "interband_onset_eV": null, "reflectance_percent": {"450 nm": 46, "550 nm": 46, "633 nm": 53, "650 nm": 55}, "permittivity_at_633_nm": {"ε1": -0.56, "ε2": 16}, "dip_in_reflectance": {"wavelength_nm": 490, "reflectance_percent": 42}, "interband_ε2": {"0.5 eV": 51, "0.75 eV": 46, "1 eV": 37, "1.25 eV": 25, "1.5 eV": 23, "2 eV": 16, "3 eV": 17, "5 eV": 10}, "plasmonic_quality_−ε1/ε2_at_633_nm": 0.03, "colour_CIELAB": {"L*": 74, "a*": 7, "b*": 1, "C*": 7}, "sunlight_absorbed_by_an_opaque_piece_percent": 43, "daylight_through_a_10_nm_film_percent": 30, "width_of_hyperbolic_range_eV": 0.0, "absorption_of_a_small_sphere_in_water_um2_per_um3": {"400 to 700 nm": 14, "700 to 1350 nm": 5.2}, "mean_interband_ε2_from_800_to_2500_nm": 36}, "structure": {"cell": {"a": 4.172, "b": 5.533, "c": 7.709}, "sites": [["Zr", "4i", 0, 0, 0.2999], ["Rh", "4g", 0, 0.2607, 0], ["Al", "2b", 0, 0.5, 0.5]], "relaxed_in": "r²SCAN", "starting_structure": "a calculated one from the Alexandria database"}, "ground_state": {"method": "r²SCAN", "program": "dft", "energy_above_hull_meV_per_atom": 47, "magnetic_order": "none"}, "notes_on_the_results": {"notes": ["The free electrons' plasma energy is 4.34 eV (5.2 along a, 3.2 along b and 4.4 along c). The plasmon is given for light polarised along a, where the crystal conducts best. That polarisation's ε₁ first rises through zero at 2.29 eV, but with an ε₂ of 8.9 that is too damped to count as a plasmon. The lowest zero that is sharp, or has little loss, is the plasmon at 13.98 eV.", "Up to 8 eV, the mean ε₂ of the transitions between bands has a local peak of 18 at 2.9 eV. For light polarised along a, the ε₂ of the transitions between bands is already over 1 at 0.3 eV, the lowest energy that is looked at, so no onset is given. A clear window, in which it stays under 1 just above the plasmon, is looked for only where the plasmon lies under 5 eV.", "At 633 nm, by axis, ε is −5.1 + 12i along a, 5.5 + 23i along b and −2.0 + 14i along c. Depending on the polarisation, it reflects 56% along a, 53% along b and 51% along c, a contrast of 5 points.", "Between 0.5 and 5 eV, a small sphere of it in water absorbs with its most prominent peak at 2.25 eV, where its cross-section for each volume is 17 μm² per μm³ and ε is −0.70 + 9.1i for the polarisation that absorbs most. By 5 eV that cross-section has risen further, to 51. The sphere's plasmon needs ε₁ near −3.5 and a small ε₂.", "From 0.44 eV to 2.29 eV, ε₁ is negative for one polarisation and positive for another, and that is the widest of several such stretches. But to count as hyperbolic it has to be larger in size than ε₂ in both, and no such range is 0.05 eV wide. Within that stretch it comes nearest at 1.38 eV, where ε is −7.6 + 23i along a, 10 + 25i along b and −9.3 + 22i along c."]}, "run_times": {"this_property": ["r²SCAN single point with independent-particle optics (5 atoms, 768 k-points, 384-point k-mesh for the optics, 79 bands, k·p interpolation between the k-points): 60 s on 4 vCPUs (AMD EPYC)."]}}